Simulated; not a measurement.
{"formula": "PrMgNi4H4", "space_group": "Pmn2_1", "property": "magnetic moments under pressure", "method": {"name": "r²SCAN, from cells of slightly less and more volume with the shape and atoms relaxed, at 0 K", "program": "our DFT code", "known_error": "In our tests of r²SCAN on three strongly magnetic metals, the net moment's fall with pressure was within 12% of the measured one in two of them, but three times too small in YFe₂, and in 29 crystals whose d ln m/d ln V was 1 or more, another meta-GGA found no magnetic order in half, and typically differed by a factor of two in the rest; none of those tests used our PAW files with 4f in the core."}, "notes": ["The remaining notes are on the crystal's structure and ground state.", "Pr is calculated as trivalent, with its 4f electrons held in the core, so their moment and levels are left out. Its PAW file is pslibrary's, regenerated with an added f projector that was set by agreement with VASP."], "caution": "The crystal's structure or ground state is in some doubt; see the notes after the results.", "structure": {"cell": {"a": 5.068, "b": 5.453, "c": 7.35}, "sites": [["Pr", "2a", 0, 0.2056, 0], ["Mg", "2a", 0, 0.6872, 0.2224], ["Ni", "2a", 0, 0.0535, 0.6195], ["Ni", "2a", 0, 0.5061, 0.6025], ["Ni", "4b", 0.242, 0.2727, 0.3797], ["H", "2a", 0, 0.5702, 0.8199], ["H", "2a", 0, 0.779, 0.5104], ["H", "4b", 0.2533, 0.0143, 0.2552]], "relaxed_in": "r²SCAN", "starting_structure": "a calculated one from the Open Quantum Materials Database"}, "values": {"log_moment_slope_with_log_volume": 2.37, "hydrostatic_bulk_modulus_GPa": 117}, "ground_state": {"method": "r²SCAN", "program": "our DFT code", "energy_above_hull_meV_per_atom": 84, "magnetic_order_without_4f_moments": "antiferromagnetic"}, "notes_on_the_results": {"notes": ["With 2% less and more volume (steps of 0.02 in ln V), and the shape and atoms relaxed, in the same magnetic order, the pressure changes by +2.43 and −2.23 GPa, which is a bulk modulus of 117 GPa. Each 1% of volume changes a by 0.32%, b by 0.37% and c by 0.32%.", "The integral of the spin density's size, which is 0.16 μB per atom, changes by −4.70% when squeezed and by +4.77% when stretched, so d ln m/d ln V is 2.37.", "The remaining notes are on the crystal's structure and ground state.", "DFT often gives a metal weak moments, outside its 4f shells, that the real one lacks, so this one's may not be real. In the real crystal, ordered 4f spins can induce such weak moments, and set their order."]}, "run_times": {"this_property": ["Our DFT code, r²SCAN relaxation in a fixed cell, 6 runs (40 atoms, 210 k-points, spin-polarised): from 79 s (1 step) to 3.1 min (4 steps) on 16 vCPUs (AMD EPYC), summing to 15 min."]}}